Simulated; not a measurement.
{"formula": "Rb3Ce2ScS6", "space_group": "C2/m", "property": "electric field gradients and quadrupole couplings", "method": {"name": "r²SCAN+rVV10", "program": "dft", "known_error": "In our tests on 74 crystals, none a known magnet or with a U, 83 quadrupole couplings lay typically 10% from the measured ones, but small ones can be far off, and in four salts with nearly degenerate d orbitals Fe's Mössbauer splittings were mostly 1.6 to 3 times too large."}, "notes": ["The gradients are for atoms at rest. Vzz is the tensor's principal value of largest size. A coupling is the size of eQVzz/h, for the isotope's tabulated quadrupole moment Q (Stone, IAEA, INDC(NDS)-0833, 2021). A site's number counts its element's sites in the structure's order.", "Spin–orbit coupling is left out, which can move the gradients at and beside Ce. In our tests it moved some heavy elements' by next to nothing, and Bi's in Bi₂Se₃ by over half.", "The gradients are those of the magnetic state, whose order, uneven filling of the orbitals or slight distortion can give a site a gradient or an asymmetry that the structure's symmetry forbids. Where it makes a site's atoms differ, the largest is given. An NQR line leaves out the hyperfine field of that order, which would split it.", "The remaining notes are on the crystal's structure and ground state.", "r²SCAN leaves the 4f electron of trivalent Ce at the Fermi level, which can make an insulator a metal. A partly filled 4f shell has several states in r²SCAN, and a calculation can end in one that is up to 0.1 eV per atom above the lowest.", "Beside the open 4f shell of trivalent Ce, Eu or Yb, the gap in r²SCAN+rVV10 usually opens at the 4f levels, and was 4 to 8 times too narrow in our tests on five oxides.", "r²SCAN+rVV10 can choose the wrong magnetic order, or give one to a crystal that really has none."], "caution": "The crystal's structure or ground state is in some doubt; see the notes after the results.", "structure": {"cell": {"a": 7.118, "b": 12.325, "c": 7.953, "beta": 107.4}, "sites": [["Rb", "2a", 0, 0, 0], ["Rb", "4g", 0, 0.33, 0], ["Ce", "4h", 0, 0.1664, 0.5], ["Sc", "2d", 0, 0.5, 0.5], ["S", "4i", 0.2534, 0, 0.6945], ["S", "8j", 0.2203, 0.3442, 0.6932]], "relaxed_in": "r²SCAN+rVV10", "starting_structure": "a calculated one from the Alexandria database"}, "values": {"sites": {"Rb1": {"Vzz_1e21_V_per_m2": -7.02, "asymmetry": 0.1, "isotope": "87Rb", "quadrupole_coupling_size_MHz": 22.7, "highest_NQR_line_MHz": 11.4}, "Rb2": {"Vzz_1e21_V_per_m2": -6.53, "asymmetry": 0.03, "isotope": "87Rb", "quadrupole_coupling_size_MHz": 21.1, "highest_NQR_line_MHz": 10.5}, "Ce": {"Vzz_1e21_V_per_m2": null}, "Sc": {"Vzz_1e21_V_per_m2": 0.36, "asymmetry": 0.24, "Vzz_axis": "at 60° to its shortest bond (to S)", "isotope": "45Sc", "quadrupole_coupling_size_MHz": 1.91, "highest_NQR_line_MHz": 0.407}, "S1": {"Vzz_1e21_V_per_m2": 2.16, "asymmetry": 0.16, "isotope": "33S", "quadrupole_coupling_size_MHz": 3.62, "highest_NQR_line_MHz": 1.82}, "S2": {"Vzz_1e21_V_per_m2": 2.11, "asymmetry": 0.15, "isotope": "33S", "quadrupole_coupling_size_MHz": 3.55, "highest_NQR_line_MHz": 1.78}}}, "ground_state": {"method": "r²SCAN+rVV10", "program": "dft", "energy_above_hull_meV_per_atom": 22, "magnetic_order": "ferromagnetic", "kind_of_order_is_decided_in_this_method": false}, "notes_on_the_results": {"notes": ["In 10²¹ V/m², Vzz comes out as +6.19 (asymmetry 0.02) at Ce. That isn't given as a value, since the f shell may be partly filled, and this calculation can't be relied on for which of its orbitals are filled.", "The remaining notes are on the crystal's structure and ground state.", "The magnetic order is undecided, since the lowest states are too close to rank with confidence.", "The gap depends on the order: in r²SCAN+rVV10 and on the same k-points, another state, with opposed spins and no net moment, has a gap that is 0.09 eV wider."]}, "run_times": {"this_property": ["r²SCAN+rVV10 single point with electric field gradients (12 atoms, 108 k-points, spin-polarised): 63 s on 16 vCPUs (Intel Xeon)."]}}